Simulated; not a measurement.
{"material": "amorphous Si₇₀P₁₆Ca₁₄ oxide", "nominal_atomic_percent": {"Ca": 4.76, "O": 65.99, "P": 5.44, "Si": 23.81}, "how_its_cells_were_made": "The learned potential PET-MAD-S 1.6 cooled 6 melts of about 100 atoms (starting temperature 4200 to 4500 K) at 92 to 98 K/ps, with its pressure corrected to DFT's, to 45% of their starting temperature, and then to 300 K in a few ps. VASP, in r²SCAN+rVV10 without spin, then relaxed each glass's atoms and volume at 0 K. Springs kept the hot anions from pairing. So fast a quench leaves more disorder than a real glass has, and the composition may really crystallise or unmix.", "cell": "Number 5 of 6. One cell's values scatter about the glass's.", "atoms_in_the_cell": {"Ca": 5, "O": 68, "P": 6, "Si": 24}, "structure": {"method": "A learned potential's quench, last relaxed in r²SCAN+rVV10 by our DFT code.", "cubic_cell_side_angstrom": 11.057, "positions_angstrom": {"Ca": [[7.46, 5.65, 7.39], [0.08, 2.09, 0.91], [0.02, 6.78, 2.06], [9.14, 5.42, 0.04], [3.56, 7.18, 0.62]], "O": [[10.85, 2.74, 7.72], [2.05, 3.33, 10.99], [7.6, 10.76, 6.21], [3.45, 10.44, 5.55], [9.77, 1.06, 5.38], [5.78, 3.65, 8.35], [8.09, 10.96, 3.73], [6.3, 7.52, 7.95], [1.3, 0.74, 6.81], [4.04, 8.02, 7.02], [8.32, 3.29, 8.27], [2.72, 10.17, 8.09], [3.16, 3.91, 4.47], [6.41, 7.52, 0.44], [1.11, 0.11, 1.51], [0.54, 10.03, 3.62], [4.04, 1.7, 10.04], [10.01, 4.7, 2.04], [9.91, 2.22, 2.91], [10.29, 9.32, 10.18], [0.28, 7.52, 4.46], [9.7, 9.5, 5.28], [7.01, 1.01, 1.72], [8.12, 9.98, 8.65], [4.92, 5.87, 10.44], [7.04, 2.37, 10.41], [10.35, 0.35, 8.66], [5.26, 7.04, 5.03], [5.62, 2.74, 4.15], [2.94, 10.13, 2.98], [0.99, 5.16, 4.01], [0.03, 7.61, 8.36], [1.16, 9.3, 6.11], [1.81, 8.5, 10.01], [5.49, 5.19, 3.41], [3.4, 10.45, 10.67], [0.63, 5.83, 6.58], [4.33, 7.29, 2.69], [10.07, 3.21, 10.3], [6.82, 7.29, 3.15], [5.44, 10.71, 3.67], [2.11, 5.53, 1.19], [3.45, 1.41, 4.14], [9.68, 3.76, 4.7], [9.18, 6.78, 6.67], [8.61, 0.28, 10.76], [1.53, 1.56, 9.3], [1.71, 3.32, 2.28], [3.14, 3.64, 8.57], [1.47, 8.61, 1.75], [8.91, 7.48, 1.56], [5.82, 0.09, 10.65], [7.67, 3.79, 3.06], [10.99, 6.82, 10.89], [2.68, 6.73, 5.26], [4.29, 5.35, 6.94], [7.39, 5.93, 9.69], [4.08, 3.86, 1.39], [6.86, 4.57, 5.59], [4.36, 8.53, 9.35], [6.71, 1.17, 8.14], [4.26, 2.68, 6.43], [4.21, 0.92, 1.42], [5.6, 9.91, 7.71], [10.09, 5.15, 8.56], [0.9, 2.5, 4.62], [6.96, 5.14, 0.89], [7.02, 9.5, 1.86]], "P": [[4.37, 0.56, 0.02], [5.43, 6.71, 3.49], [1.5, 9.99, 2.35], [5.18, 8.44, 8.01], [6.37, 5.99, 10.85], [2.66, 4.12, 1.22]], "Si": [[2.97, 9.45, 9.47], [6.81, 10.81, 2.76], [7.41, 7.92, 1.7], [9.88, 3.55, 8.76], [2.2, 10.45, 6.58], [9.25, 3.8, 3.09], [0.13, 9.09, 4.89], [6.52, 4.1, 4.14], [10.43, 6.39, 7.51], [1.69, 3.7, 3.88], [2.71, 2.59, 9.7], [9.37, 10.48, 9.57], [4.06, 6.68, 6.06], [0.46, 1.32, 8.08], [4.39, 3.84, 7.55], [0.2, 8.01, 9.91], [10.35, 2.29, 4.53], [6.95, 2.62, 8.81], [7.04, 10.72, 7.7], [7.17, 0.95, 0.13], [8.79, 10.83, 5.15], [3.88, 10.92, 4.03], [4.17, 2.67, 4.8], [1.13, 6.3, 5.15]]}}, "density": {"method": "The volume that VASP's r²SCAN+rVV10 gave after the learned potential's quench.", "known_error": "It was 4% from the measured density (root mean square) in 45 oxide glasses and dense films.", "g_per_cm3": 2.64}, "thermal_conductivity": {"method": "Calculated by the harmonic theory of Allen and Feldman, in r²SCAN+rVV10 without spin, by our plane-wave PAW DFT code. That relaxed the cell's atoms again at its volume, to 0.003 eV/Å, and found its force constants by perturbation theory, at 500 eV and Γ. They were interpolated to 4×4×4 wavevectors, with the long-ranged forces of the Born charges. A mode's diffusivity sums its couplings to the others by the heat flux, and we gave that sum's delta function a Gaussian's standard deviation of 1.4 meV, which is four spacings of the lower half of the modes. The modes have Bose–Einstein statistics, and the structure is frozen at every temperature. Anharmonicity, the long free paths of sound waves, any electrons' heat and a film's interfaces are left out.", "known_error": "It usually reads low, and it failed its check on films. For about 55 bulk oxide glasses at room temperature, it gave a median 0.8 of the measured value, and 0.65 to 1.1 for eight in ten. About a quarter of those were measured as diffusivities, which we multiplied by our own heat capacities. For 19 oxide and nitride films the median was 0.8 too, but that range was 0.5 to 1.6, and it predicted the changes between one laboratory's films no better than assuming none. In–Zn and In–Ga–Zn oxides read 0.45 to 0.75, and no oxide of Hf or Zr could be checked. Other temperatures are nearly unchecked, and the cold values can be much lower still, as Si₃N₄'s was at 100 K.", "at_300_k_w_per_m_k": 0.91, "along_x_y_and_z_at_300_k_w_per_m_k": [1.03, 0.892, 0.808], "by_temperature_w_per_m_k": {"100 K": 0.462, "150 K": 0.64, "200 K": 0.76, "250 K": 0.846, "300 K": 0.91, "400 K": 0.998, "500 K": 1.05, "600 K": 1.09}}, "dielectric_response": {"method": "Perturbation theory in r²SCAN+rVV10 by our DFT code, on a shifted 2×2×2 mesh, with the ions' part from the harmonic modes at Γ. One soft mode can dominate that part in a cell.", "known_error": "These weren't themselves checked against measurements. In 356 oxide cells both constants were a median 2% above those of a method in VASP, whose static constant erred by about 25% against measured oxides. That one was 1.6 to 1.8 times too high for five of nine films with much La or Zr, and only 0.4 to 0.6 of the four highest measured constants, those of Nb₂O₅, SrTa₂O₆, LaLuO₃ and a bismuth borate.", "electronic_dielectric_constant": 2.43, "static_dielectric_constant": 5.71, "mean_born_charges_e": {"Ca": 2.41, "O": -1.64, "P": 3.35, "Si": 3.3}}, "run_times": ["r²SCAN+rVV10 relaxation, perturbation theory with a field and Allen–Feldman sums in our DFT code (103 atoms): 602 s on 16 vCPUs (AMD EPYC)."]}